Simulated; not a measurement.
{"formula": "RhSbS3", "space_group": "Pnma", "property": "point defect", "of": {"defect": "S vacancy", "site": ["S", "4c", 0.1745, 0.25, 0.4948]}, "method": {"name": "HSE06 supercell at one k-point, with the atoms held where r²SCAN left them after a search in PBEsol, and corrected for its size", "program": "VASP 6.6.1, with our DFT code for the band gap and the permittivities, our DFT code for the step to the valence-band top, and pydefect 0.10.1 for the correction", "known_error": "Seven anion vacancies' levels were 0.5 eV from measured ones on average. Any check of this hybrid's levels against measurement, here or in the notes, used r²SCAN's step from the supercell's highest filled level to the valence-band top. None was repeated with the hybrid's own step, which is used here. That step is calculated in our DFT code, and is taken to be the same in VASP."}, "caution": "Some of these results are doubtful; see the notes after them.", "structure": {"cell": {"a": 8.754, "b": 3.666, "c": 12.498}, "sites": [["Rh", "4c", 0.1637, 0.25, 0.048], ["Sb", "4c", 0.0108, 0.25, 0.6697], ["S", "4c", 0.1745, 0.25, 0.4948], ["S", "4c", 0.2989, 0.25, 0.2109], ["S", "4c", 0.4952, 0.25, 0.6014]], "relaxed_in": "r²SCAN", "starting_structure": "a calculated one from the Alexandria database"}, "values": {"host_band_gap_eV": 1.24, "stable_charges": [2, 0, -2], "transition_levels": [{"charges": "+2/0", "above_valence_band_eV": 0.34, "below_conduction_band_eV": 0.9}, {"charges": "0/-2", "above_valence_band_eV": 0.67, "below_conduction_band_eV": 0.57}]}, "ground_state": {"method": "r²SCAN", "program": "our DFT code", "energy_above_hull_meV_per_atom": 12, "magnetic_order": "none"}, "notes_on_the_results": {"notes": ["Charges from +2 to −2 were calculated, in a supercell of 60 atoms whose images lie 9.5 Å apart. There, at one mean-value k-point, away from Γ, VASP relaxed 18 defect structures with PBEsol, and then, with r²SCAN, the best at each charge that the defect held. A relaxation stops, often at its first step in the second functional, once it is predicted to gain under 4 meV more in the first or 8 meV in the second, and that gain is counted. One that runs out of steps may have up to 50 meV left. The size correction (after Kumagai and Oba) uses a static permittivity of 17 to 46 by axis. Of three sites it is on the one that is lowest at a charge of +2, by 0.14 and 0.43 eV in PBEsol. Its other charges were started only there, and on another site its levels may differ.", "VASP then ran HSE06 on five of the defect's structures and on the perfect cell, with the atoms held. Those are the states that were stable in r²SCAN or might become so, and the hybrid hasn't tested any other charge. The valence-band top is the perfect cell's highest level, moved by HSE06's own step from its k-point to the true top, and the gap of 1.2 eV is HSE06's by our DFT code. These values leave out spin–orbit coupling, which hardly changes the ground state's gap. The step from the perfect cell's highest filled level to the valence-band top is 0.38 eV, by two HSE06 runs in our DFT code on r²SCAN's structures: the perfect supercell at its one k-point, and the crystal's own cell on a k-mesh. Having only one k-point shifts that level, usually downwards through the exact exchange, and counting the step from it cancels that error.", "As the Fermi level rises through the gap, the defect's charge goes from +2 to 0, then −2. (+2/0) lies 0.34 eV above the valence-band top and 0.90 eV below the conduction-band bottom. It takes more than one electron at once (negative U), and there the charge +1 lies 0.13 eV higher. (0/−2) lies 0.67 eV above the valence-band top and 0.57 eV below the conduction-band bottom. It takes more than one electron at once (negative U), and there the charge −1 lies 0.16 eV higher.", "Counting from the valence-band top, the study from r²SCAN's energies, in the same gap, has (+2/0) at 0.30 eV; (0/−2) at 0.74 eV.", "At a charge of +2, its 2 nearest Rh (at first 2.41 Å away) move about 0.1 Å outwards, and its nearest Sb (at first 2.61 Å away) moves about 0.35 Å outwards. At a charge of 0, one Sb atom nearby moves 1.2 Å towards the site, and then has 2 S at 2.51 Å and 2 Rh at 2.83 to 2.89 Å. At a charge of −2, one Sb atom nearby moves 2.4 Å, into the empty site, and then has 2 Rh at 2.52 to 2.56 Å and 1 S at 2.64 Å.", "At a charge of −2 it has in effect become Sb on S's site beside a vacancy of Sb. No barrier to that change was calculated, so a plain vacancy may persist, with other levels. Only the nearest neighbours are listed, so longer bonds may be left out.", "The remaining notes are on the crystal's structure and ground state.", "Without spin–orbit coupling, a narrow gap in r²SCAN of a compound of Sb, Te, Hg or Tl can be too wide as well as too narrow."]}, "run_times": {"this_property": ["Our DFT code, r²SCAN single point (20 atoms, 30 k-points): 11 s on 4 vCPUs (Intel Xeon).", "Our DFT code, HSE06 single point with band energies (20 atoms, 48 k-points, bands at 6 k-points): 90 s on 32 vCPUs (AMD EPYC).", "Our DFT code, HSE06 single point (20 atoms, 48 k-points): 70 s on 32 vCPUs (AMD EPYC).", "Our DFT code, r²SCAN single point with band energies (20 atoms, 48 k-points, bands at 4 k-points): 37 s on 4 vCPUs (Intel Xeon).", "Our DFT code, r²SCAN DFPT Γ-point phonons, permittivity and Born charges with their ground state (20 atoms, 60 k-points, further k-points of its own for the field's response): 1.9 min on 16 vCPUs (AMD EPYC).", "pydefect, finite-size charge corrections, 22 runs: 2 to 4 s each on 4 vCPUs, summing to 50 s.", "Our DFT code, HSE06 single point of the perfect supercell for the step to the valence-band top (60 atoms, 1 k-point): 20 s on 16 vCPUs (Intel Xeon).", "Our DFT code, HSE06 single point with band edges for the step to the valence-band top (20 atoms, 42 k-points): 36 s on 16 vCPUs (Intel Xeon).", "Its runs, timed or not, include those on the perfect crystal, and the semilocal search for the defect's structures."]}}